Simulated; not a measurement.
{"film": "amorphous In–Ge oxide (In:Ge = 5:1)", "defect": "a proton", "series": "Protons in whole cells of amorphous oxides, from film to film", "method": "Plane-wave PAW DFT in our DFT code, at the one k-point (¼, ¼, ¼) and at the film's own fixed lattice. r²SCAN found the structures, with the middle of a smooth cutoff at 330 eV in the searches and then at 540 eV. HSE06, DD-PBE0 and HISS are single points at those structures, at 510 eV. DD-PBE0 has 1/ε∞ = 0.26 of exact exchange, by the film's calculated ε∞, and HISS is a double range-separated hybrid. An even number of electrons was relaxed without spin, and then tested for a lower magnetic state in r²SCAN, but not in the hybrids. \"HSE06, relaxed\" has each structure converged again in HSE06. The search alone was at the k-point (½, ½, ½). A site is named by the metals about its O in the perfect film. The proton was relaxed from three starts on every O, and from more on the lower ones, with no anneal of the film. The hydride was relaxed in holes throughout the cell, and again about the lowest. A minimum or a hop wasn't kept if its atoms that move over 0.5 Å are 20 or more, and form a chain across the cell, and so join their own images. A glass can relax for good when it's disturbed. So at low or limiting minima the defect was undone and the film relaxed, and any gain of over 0.05 eV was added back there, and at each minimum that is nearer to that film than to the first. That test can miss a gain, so a low site may still owe some of its depth to one. It can also find a gain that a form hadn't taken, which puts that form too high. At −1, H was also searched throughout the cell as a hydroxyl beside two electrons that metals trap, mostly by drawing two metals together as the O between them made way, or by making room for a lone pair on any Sn, Sb or Ge. That search was at (¼, ¼, ¼), and passed over any form whose undoing left the glass itself lower. Each such form has its own correction for images. It had no hops, so how fast it arises is unknown. The table's energies are r²SCAN single points at 540 eV on the search's structures. An O's lowest minimum may also be one that the search for hops came upon, and the low sites were searched hardest. The cell's lowest were relaxed again at 540 eV. A formation energy has the Fermi level at the same method's conduction edge, with the atoms at rest, counts O from ½O₂ and H from ½H₂, and has Kumagai and Oba's correction for a charge's images, as the mean over the cell's converged structures at that charge. The level is the Fermi level at which the lowest forms that were found at the two charges tie, wherever they lie in the cell. It's counted from that edge, so one in the gap is negative. Lengths, charges and harmonic wavenumbers are r²SCAN's. A metal counts as bonded to O and to H within 2.65 and 2.45 Å for In and 2.35 and 2.1 Å for Ge. A bond to O is broken or made if it passes that by 0.15 Å on both sides.", "film's_making": "The film is modelled by 6 cubic and periodic cells of 155 atoms, with no surface and no hydrogen of their own. They're fully oxidised (In at +3, Ge at +4), so no cation dopes them, and they have no carriers. A learned potential cooled each from a melt, at 30 K/ps from 1,900 to 700 K, at no pressure. Its cations began mixed at random, and cells so small can't show whether they would separate. 1 more of this film's cells was dropped for beginning to crystallise. r²SCAN relaxed the cells to zero pressure, though a cube keeps a shear stress, mostly of 1 to 2 GPa, and aged them: it put a vacancy (neutral, and +2) or a proton at each O, or a hydride beside each metal atom, relaxed, undid that and relaxed again, and kept forms that were over 0.04 eV lower with no O–O or metal–metal bond. A wider search can still find lower ones. A sputtered or ALD film isn't made so, and its structure may differ.", "known_errors": "The following tests are of the same methods in amorphous In–Ga–Zn oxides, and not in this film. In six cells of different compositions, r²SCAN's search for the proton went on with more starts at every O and about 70% more hops, which lowered the lowest site in one, by 0.06 eV. An anneal by a learned potential, of 32 ps at up to 900 K, then led to a deeper site in two, by 0.12 and 0.18 eV (9 and 15% of the long-range barrier), or in all six, by up to 0.5, if changes that span the cell count. None of those cells was of lowered density. Some of a site's depth in a hybrid may be a gain of the film's that r²SCAN lacks. The remaining tests were of defects at single sites in such films. Forms in five compositions were relaxed again in cells eight times as large, in r²SCAN at the lower cutoff and with no new search. Some bare vacancies then gave their electrons to the band, and fell by 0.4 to 1.5 eV (30% of r²SCAN's gap or more), so the small cell can hold forms that a film wouldn't. They were all three neutral ones whose filled level lay within 0.3 eV of the conduction edge, three of 13 from there to 0.7, and seven of nine at +1 within 0.6, but none of 13 deeper forms. With electrons kept at the defect, 39 levels moved by 0.05 eV (root mean square; 4% of that gap), and 81 formation energies by 0.06, but 20 others, in which more than five atoms move over 0.5 Å, by 0.18 (15%). At the same structures, 16 r²SCAN levels differed in VASP by 0.04 eV, and 40 formation energies by 0.07 (root mean squares; 3 and 5% of the gap). From each method's conduction edge, 29 levels lay on average 0.57 eV higher in r²SCAN than in the RPA with G₀W₀'s edge, and 0.40 higher in HSE06 (19 and 14% of G₀W₀'s gap). DD-PBE0's and HISS's differed from the RPA's by 2 and 5% of it (root mean squares), though their gaps are 17% wider. Those tests were made before the hydroxyl was searched at −1. With about twice the starts its energy stayed within 0.05 eV at 17 of 24 sites, fell at six, by up to 0.3 eV (about 25% of r²SCAN's gap), and rose at one, by 0.4. A site then also starts from the whole cell's other minima, which lowered about one in eight, by a median of 0.3 eV and up to 1.2. Others may be missed by as much. In cells eight times as large, 20 forms with two electrons trapped beside one H were relaxed again too. Five of the nine whose filled level lay over r²SCAN's conduction edge or within 0.3 eV of it gave them to the band, but none of 11 deeper ones. With their electrons kept, their levels moved by 0.05 eV (root mean square; 3% of r²SCAN's gap). With the hydroxyl, 13 r²SCAN levels differed in VASP by 0.02 eV (2% of the gap), and 11 lay on average 0.57 eV over the RPA's, HSE06's 0.36 over, DD-PBE0's 0.04 under and HISS's 0.06 over (19, 12, 1 and 2% of G₀W₀'s gap). The correction for images puts its whole charge at the H, which by a model of two point charges lowers its level by about 0.02 eV.", "lab_check": "Nothing that this method gives for defects in this film has been checked against measurements. Against six measured amorphous oxides with Sn or Mg, HSE06's gaps were on average 31% too narrow, and HISS's and DD-PBE0's 12 and 15% off (root mean squares). What follows is of the same method in oxides of In, Ga and Zn alone. We found no measured thermodynamic level or formation energy of this defect in an amorphous film, so those and their trends with composition are unchecked. r²SCAN and HSE06 make H a shallow donor in crystalline ZnO, In₂O₃ and β-Ga₂O₃, as H or muonium is observed to be, while DD-PBE0 and HISS put its (+1/−1) level 0.3 eV under β-Ga₂O₃'s conduction edge. In dense amorphous InGaZnO₄ each method makes the lowest H⁺ stabler than the lowest H⁻ up to the conduction edge, in all eight cells, and in HSE06 no neutral atom was stable at any of 58 sites, as measured carriers and muons imply. A hydroxyl beside two trapped electrons, which was searched after that check, is stabler than the cell's lowest H⁺ at the edge in one of them in DD-PBE0 and HISS, and in none in r²SCAN or HSE06. With no bar set, H⁻'s filled level there (at the 50 or so sites where it stood out from the valence band) was on average 27% shallower in HSE06 than a measured state that grows with H but may be OH's, and 3 to 6% deeper in HISS and DD-PBE0. Five of hydrogen's harmonic wavenumbers in crystalline ZnO and In₂O₃ were 5.3% from measured ones in r²SCAN (root mean square, with the stretches' anharmonicity taken out), which just misses our bar of 5%. HSE06's gap of amorphous InGaZnO₄ is 21% under measured ones, and DD-PBE0's and HISS's are 8 to 9% over.", "cell": {"name": "cell 3", "atoms": "In50 Ge10 O95", "side_Å": 12.81, "film's_density_g/cm³": 6.45, "defects_per_cm³": "5e+20"}, "table_in_r²SCAN": {"columns": "the O and its metals; and at its lowest minimum, H's distances to that O and to the next in Å, the furthest move of an atom of the film in Å, and the energy. Energies are in eV, over the table's lowest.", "rows": ["60 In2Ge 0.985 2.06 0.4 0.68", "61 InGe2 0.998 1.79 0.4 0.96", "62 In4 0.985 1.81 0.7 0.26", "63 In2Ge 0.988 1.82 0.8 1.08", "64 In4 1.035 1.48 0.8 0.61", "65 In3 0.987 1.94 0.3 0.41", "66 In2Ge 0.984 2.05 0.3 0.85", "67 In4 0.976 2.45 0.6 1.44", "68 In2Ge 1.038 1.60 0.9 0.85", "69 In2Ge 1.004 1.85 0.3 1.37", "70 In4 1.014 1.51 0.8 0.93", "71 In4 1.020 1.59 0.7 0.90", "72 In2Ge 0.991 1.80 0.9 0.80", "73 In3 0.980 1.98 0.2 0.66", "74 In3 1.012 1.54 0.5 0.35", "75 In4 0.999 1.70 0.6 0.75", "76 In3 0.982 2.03 0.5 0.34", "77 In3 0.992 1.74 0.3 0.31", "78 In2Ge 0.994 1.69 0.5 0.82", "80 In4 1.027 1.63 0.6 1.37", "81 In2Ge 1.030 1.61 0.5 0.88", "82 In2Ge 0.969 2.40 0.2 0.40", "83 In2Ge 0.990 1.95 0.4 0.76", "84 In2Ge 1.019 1.54 1.1 0.75", "85 In3 0.982 2.02 0.6 0.59", "86 In3 0.994 1.87 0.6 0.75", "87 In3 0.966 2.66 1.8 0.39", "88 In3 1.010 1.53 0.6 0.30", "89 In3 0.976 2.01 0.3 0.63", "90 In2Ge 0.977 2.10 0.4 0.93", "91 In4 0.984 1.94 0.4 0.77", "92 In4 1.000 1.78 0.3 0.95", "93 In2Ge 1.004 1.67 0.2 1.09", "94 In3 0.994 1.76 0.4 0.79", "95 In2Ge 1.021 1.61 0.4 0.35", "96 In3 0.987 1.70 0.7 0.20", "97 In4 1.000 1.72 1.1 1.27", "98 In2Ge 1.054 1.48 0.8 1.29", "99 In3 0.997 1.68 0.3 0.74", "100 In4 0.965 2.16 0.4 0.64", "101 In3 0.985 1.94 0.3 0.38", "102 In3 0.992 1.90 0.4 0.44", "103 InGe2 1.028 1.52 0.3 1.09", "104 In4 1.027 1.54 0.5 0.00", "105 InGe 1.004 1.65 0.3 1.13", "106 In2Ge 0.979 1.99 0.3 1.03", "107 In4 0.973 2.60 0.5 0.43", "108 In2Ge 1.064 1.44 0.3 0.84", "110 In2Ge 0.987 1.97 0.4 1.63", "111 In3 1.013 1.61 0.4 0.26", "112 Ge2 1.007 1.65 1.1 0.52", "113 In4 0.971 2.29 0.7 0.57", "114 In2Ge 1.003 1.59 0.7 0.42", "115 In4 0.981 1.91 0.8 1.29", "117 In4 1.001 1.59 0.7 0.96", "118 In3 0.996 1.74 1.2 0.50", "119 In3 1.058 1.50 0.8 0.41", "120 In3 1.026 1.58 0.4 0.06", "121 In5 0.982 1.77 1.1 0.84", "122 In3 0.973 2.15 0.2 0.26", "123 In3Ge 0.998 1.72 0.5 1.28", "124 In3Ge 0.997 1.58 0.4 0.94", "125 In3 0.984 1.82 0.3 0.50", "126 In2Ge 1.056 1.46 0.5 0.89", "127 In4 0.976 1.83 0.4 0.28", "128 In2Ge 0.985 2.11 0.5 0.99", "129 In3Ge 0.975 1.87 0.8 0.68", "130 In3Ge 0.975 2.62 0.6 1.30", "131 In4 0.986 1.84 0.7 0.07", "132 In3 0.964 2.48 0.5 0.89", "133 In4 0.986 2.08 0.4 1.02", "134 In4 0.970 2.54 0.5 0.88", "135 In4 0.973 2.15 1.0 0.82", "136 In2Ge 0.993 1.71 0.3 0.50", "137 In3 0.987 1.88 0.5 0.57", "138 In2Ge 0.969 2.25 0.2 1.10", "139 In3 1.000 1.69 0.6 0.56", "140 In3 0.978 2.15 0.3 0.37", "141 InGe 0.995 1.74 0.3 0.74", "142 In3 0.969 2.54 0.2 0.32", "143 In2Ge 0.985 2.01 0.3 0.95", "144 In2Ge 0.977 2.10 0.5 0.75", "145 In3 0.973 2.21 0.3 0.95", "146 In2Ge 0.986 1.94 0.3 1.00", "147 In2Ge 0.991 1.74 0.6 0.60", "148 In3 0.970 2.56 0.2 0.07", "149 In3 0.981 2.01 0.4 0.40", "150 In4 0.975 1.91 0.4 0.74", "151 In3 0.988 1.93 0.5 0.47", "152 In4 0.989 1.74 0.4 0.74", "153 In3 1.000 1.63 0.7 0.46", "154 In4 1.007 1.69 1.2 1.04"], "mean_eV": 0.72, "standard_deviation_eV": 0.34, "mean_by_metals_eV": {"In3": "0.46 at 31 sites", "In4": "0.78 at 24 sites", "In2Ge": "0.87 at 27 sites", "In3Ge": "1.05 at 4 sites"}}, "O_on_which_no_minimum_was_kept": {"In3Ge": 2, "In2Ge": 1}, "cell's_gap_eV": {"r²SCAN": 1.35, "HSE06": 2.29, "DD-PBE0": 3.08, "HISS": 3.17, "HSE06, relaxed": 2.35}, "lowest_at_charge_+1": [{"site": "O 104 (In4)", "its_metals_in_the_perfect_film_(and_how_many_O_each_has)": "In at 2.14 Å (5 O), In at 2.18 Å (5 O), In at 2.22 Å (6 O), In at 2.38 Å (6 O)", "hydrogen_is": "a hydroxyl", "hydrogen": [{"nearest_O_Å": 1.027, "next_O_Å": 1.54, "between_those_O_Å": 2.57, "nearest_O's_metals": "In at 2.25 Å (5 O), In at 2.29 Å (5 O), In at 2.35 Å (6 O)", "Bader_charge_e": 0.63}], "H's_wavenumbers_cm⁻¹": [2534, 1241, 1157], "film's_change": {"furthest_move": "O by 0.47 Å", "bonds_broken": "1 In–O"}, "atoms_within_3.5_Å_xyz": "H 0.00 0.00 0.00; O -0.96 0.08 -0.35; O 1.44 -0.15 0.52; In -1.76 1.51 1.19; In -1.61 -2.11 -0.17; In -0.47 0.48 -2.61; O -0.54 -2.08 1.75; O -0.29 1.02 2.56; In 1.52 -2.15 1.29; In 1.73 1.26 2.07; In 2.83 -0.30 -1.00; O 1.65 0.13 -2.65; O -0.86 -1.61 -2.72; O 2.11 -2.39 -0.87; O 0.06 2.51 -2.38", "formation_energy_eV": {"r²SCAN": -1.36, "HSE06": -1.23, "DD-PBE0": -0.9, "HISS": -0.9, "HSE06, relaxed": -1.18}}, {"site": "O 120 (In3)", "its_metals_in_the_perfect_film_(and_how_many_O_each_has)": "In at 2.04 Å (5 O), In at 2.07 Å (6 O), In at 2.09 Å (6 O)", "hydrogen_is": "a hydroxyl", "hydrogen": [{"nearest_O_Å": 1.026, "next_O_Å": 1.58, "between_those_O_Å": 2.6, "nearest_O's_metals": "In at 2.13 Å (5 O), In at 2.19 Å (7 O), In at 2.25 Å (6 O)", "Bader_charge_e": 0.63}], "H's_wavenumbers_cm⁻¹": [2536, 1217, 1148], "film's_change": {"furthest_move": "O by 0.40 Å", "bonds_broken": "1 In–O"}, "atoms_within_3.5_Å_xyz": "H 0.00 0.00 0.00; O 0.95 -0.09 0.38; O -1.48 0.08 -0.52; In 2.42 -0.30 -1.15; In 1.06 -2.18 1.20; In 1.29 1.31 2.04; O -0.73 1.04 2.43; O -0.98 -2.05 1.64; In -2.19 1.47 1.00; In -0.95 0.49 -2.67; In -2.07 -2.02 -0.29; O 1.18 0.13 -2.75; O 1.69 -2.35 -0.91; O 1.21 -0.88 3.10; O 1.39 3.14 0.51", "formation_energy_eV": {"r²SCAN": -1.3, "HSE06": -1.16, "DD-PBE0": -0.82, "HISS": -0.82, "HSE06, relaxed": -1.1}}, {"site": "O 131 (In4)", "its_metals_in_the_perfect_film_(and_how_many_O_each_has)": "In at 2.09 Å (5 O), In at 2.11 Å (6 O), In at 2.23 Å (6 O), In at 2.60 Å (6 O)", "hydrogen_is": "a hydroxyl", "hydrogen": [{"nearest_O_Å": 0.986, "next_O_Å": 1.84, "between_those_O_Å": 2.76, "nearest_O's_metals": "In at 2.21 Å (6 O), In at 2.23 Å (5 O), In at 2.29 Å (6 O)", "Bader_charge_e": 0.59}], "H's_wavenumbers_cm⁻¹": [3350, 1115, 879], "film's_change": {"furthest_move": "O by 0.71 Å", "move_over_0.5_Å": "1 O"}, "atoms_within_3.5_Å_xyz": "H 0.00 0.00 0.00; O 0.89 0.41 0.10; O -1.11 -1.40 -0.45; O -1.24 0.12 1.98; In 1.82 -1.58 -0.24; In 0.83 0.21 2.30; In 1.19 1.24 -2.02; O 1.21 -0.92 -2.19; In -2.18 -0.04 -1.74; O 1.25 -1.86 1.77; O -0.87 1.46 -2.51; In -2.16 -1.76 1.31; O -2.60 1.61 -0.40; In -2.28 1.80 1.65; O 1.44 3.02 -1.00", "formation_energy_eV": {"r²SCAN": -1.29, "HSE06": -1.21, "DD-PBE0": -0.87, "HISS": -0.91, "HSE06, relaxed": -1.16}}], "lowest_H⁻_at_charge_−1,_from_133_starts": [{"hydrogen_is": "H on metal", "hydrogen": [{"nearest_O_Å": 2.298, "its_metals": "In at 1.71 Å (4 O)", "Bader_charge_e": -0.32}], "H's_wavenumbers_cm⁻¹": [1832, 695, 414], "film's_change": {"furthest_move": "O by 0.31 Å"}, "atoms_within_3.5_Å_xyz": "H 0.00 0.00 0.00; In -1.35 -0.84 -0.64; O 2.07 -0.51 0.85; O 0.84 2.03 -1.16; In 2.31 1.43 0.27; O -0.44 -2.70 -0.28; Ge -0.78 2.55 -0.71; O -2.11 1.49 -1.07; In 1.61 -2.33 -0.10; O -2.19 0.49 1.75; O -0.79 2.95 1.02; O -1.80 -0.98 -2.69; O -0.97 -1.93 2.70", "formation_energy_eV": {"r²SCAN": 1.22, "HSE06": 1.01, "DD-PBE0": 0.66, "HISS": 0.55, "HSE06, relaxed": 0.96}}, {"hydrogen_is": "H on metal", "hydrogen": [{"nearest_O_Å": 2.507, "its_metals": "In at 1.95 Å (5 O), In at 2.09 Å (5 O)", "Bader_charge_e": -0.48}], "H's_wavenumbers_cm⁻¹": [1145, 928, 773], "film's_change": {"furthest_move": "O by 0.39 Å"}, "atoms_within_3.5_Å_xyz": "H 0.00 0.00 0.00; In -1.59 -0.72 0.85; In 1.42 -0.39 1.49; O 1.61 -1.91 -0.14; O -0.35 -0.84 2.48; O -1.87 1.54 1.19; Ge -0.40 2.47 1.16; O -0.12 2.71 -0.54; O 0.96 1.74 1.98; O 0.53 -0.33 -2.88; O -1.02 -2.78 0.36; In 2.34 -0.68 -1.75; O -3.09 -0.13 -0.54; O 3.25 0.18 0.50; Ge 0.64 -3.34 0.23; In -2.61 2.05 -0.80; O 2.28 1.69 -2.02; In 0.23 1.69 -3.05", "formation_energy_eV": {"r²SCAN": 1.34, "HSE06": 1.29, "DD-PBE0": 0.95, "HISS": 1.0, "HSE06, relaxed": 1.24}}], "level_(+1/−1)_with_H⁻_alone_at_−1,_from_the_conduction_edge_eV": {"r²SCAN": 1.29, "HSE06": 1.12, "DD-PBE0": 0.78, "HISS": 0.73, "HSE06, relaxed": 1.07}, "methods_agree_on_its_sign": true, "lowest_hydroxyls_beside_two_trapped_electrons_at_charge_−1,_from_335_starts": [{"hydrogen_is": "a hydroxyl", "hydrogen": [{"nearest_O_Å": 0.97, "next_O_Å": 2.11, "between_those_O_Å": 2.74, "nearest_O's_metals": "In at 2.22 Å (5 O), In at 2.31 Å (5 O), In at 2.41 Å (6 O)", "Bader_charge_e": 0.58}], "trapped_electrons": {"of_the_highest_filled_level": "In with 3 O has 33% (and gains 0.87 e), In with 5 O has 8% (and gains 0.18 e)", "closest_of_those_metals": "In–In at 2.93 Å, against 3.56 in the perfect film"}, "H's_wavenumbers_cm⁻¹": [3665, 867, 535], "film's_change": {"furthest_move": "O by 1.69 Å", "move_over_0.5_Å": "2 O and 1 In", "bonds_broken": "2 In–O", "bonds_made": "3 In–O"}, "atoms_within_3.5_Å_xyz": "H 0.00 0.00 0.00; O -0.48 -0.82 -0.18; O 0.04 1.58 -1.40; In -0.26 -0.16 -2.49; In -1.16 -1.21 1.99; O -0.23 0.59 2.55; O 2.05 -0.24 -1.75; In 0.23 -2.89 -0.56; In 2.09 1.91 -1.19; In 2.96 -0.97 0.22; O 2.02 -1.31 2.06; In 0.16 2.56 2.16; O -1.38 2.97 0.72; O 1.51 3.04 0.57; O -0.24 -2.30 -2.58; O -0.27 -3.17 1.42", "formation_energy_eV": {"r²SCAN": 0.36, "HSE06": 0.18, "DD-PBE0": -0.16, "HISS": -0.08, "HSE06, relaxed": 0.15}, "notes": ["It came from the search at a single site, whose runs are in that one's record."]}, {"hydrogen_is": "a hydroxyl", "hydrogen": [{"nearest_O_Å": 0.984, "next_O_Å": 1.75, "between_those_O_Å": 2.68, "nearest_O's_metals": "In at 2.18 Å (6 O), In at 2.20 Å (5 O), In at 2.27 Å (7 O)", "Bader_charge_e": 0.61}], "trapped_electrons": {"of_the_highest_filled_level": "In with 3 O has 39% (and gains 0.92 e)"}, "H's_wavenumbers_cm⁻¹": [3308, 1085, 883], "film's_change": {"furthest_move": "O by 1.19 Å", "move_over_0.5_Å": "1 O", "bonds_broken": "1 In–O", "bonds_made": "1 In–O"}, "atoms_within_3.5_Å_xyz": "H 0.00 0.00 0.00; O 0.45 -0.60 -0.64; O -0.31 0.73 1.56; O -2.14 -1.10 -0.49; In -1.73 -1.00 1.59; In 2.28 0.48 -1.12; In -0.62 2.02 -1.80; In -0.84 -1.72 -2.03; In 1.41 -2.39 0.37; O 0.20 -1.87 2.17; O 2.70 -0.48 0.91; In 1.59 -0.08 2.58; Ge -1.54 1.95 1.91; O 2.57 2.28 -0.12", "formation_energy_eV": {"r²SCAN": 0.51, "HSE06": 0.31, "DD-PBE0": -0.03, "HISS": 0.02, "HSE06, relaxed": 0.25}, "notes": ["Here, in r²SCAN, the highest filled level lies over the conduction edge or within 0.3 eV of it, so in a larger cell the band may take its electrons."]}, {"hydrogen_is": "a hydroxyl", "hydrogen": [{"nearest_O_Å": 0.979, "next_O_Å": 1.89, "between_those_O_Å": 2.77, "nearest_O's_metals": "In at 2.10 Å (6 O), In at 2.16 Å (4 O)", "Bader_charge_e": 0.61}], "trapped_electrons": {"of_the_highest_filled_level": "In with 4 O has 16% (and gains 0.46 e), In with 4 O has 13% (and gains 0.42 e)", "closest_of_those_metals": "In–In at 2.81 Å, against 3.27 in the perfect film"}, "H's_wavenumbers_cm⁻¹": [3466, 1078, 628], "film's_change": {"furthest_move": "O by 1.01 Å", "move_over_0.5_Å": "2 O", "bonds_broken": "2 In–O", "bonds_made": "1 In–O"}, "atoms_within_3.5_Å_xyz": "H 0.00 0.00 0.00; O -0.95 0.00 -0.25; O 1.39 -0.73 1.05; O 0.43 -1.88 -1.69; In -1.56 -2.00 -0.43; In -2.05 1.63 0.64; O -1.08 -0.46 2.54; Ge 0.26 -1.58 2.33; In 1.70 -2.47 -0.15; O 0.19 2.28 -1.97; O -0.06 -2.90 1.04; O -0.60 2.44 1.91; O 2.13 2.47 0.21", "formation_energy_eV": {"r²SCAN": 0.54, "HSE06": 0.37, "DD-PBE0": 0.06, "HISS": 0.18, "HSE06, relaxed": 0.31}, "notes": ["Here, in r²SCAN and HSE06, the highest filled level lies over the conduction edge or within 0.3 eV of it, so in a larger cell the band may take its electrons."]}, {"hydrogen_is": "a hydroxyl", "hydrogen": [{"nearest_O_Å": 0.989, "next_O_Å": 1.67, "between_those_O_Å": 2.65, "nearest_O's_metals": "In at 2.27 Å (5 O), In at 2.30 Å (6 O), In at 2.35 Å (6 O)", "Bader_charge_e": 0.61}], "trapped_electrons": {"of_the_highest_filled_level": "Ge with 3 O has 20% (and gains 0.93 e), In with 4 O has 8% (and gains 0.28 e)", "closest_of_those_metals": "Ge–In at 2.70 Å, against 3.19 in the perfect film"}, "H's_wavenumbers_cm⁻¹": [3200, 1137, 960], "film's_change": {"furthest_move": "O by 2.82 Å", "move_over_0.5_Å": "3 O", "bonds_broken": "1 In–O and 1 Ge–O", "bonds_made": "3 In–O"}, "atoms_within_3.5_Å_xyz": "H 0.00 0.00 0.00; O 0.08 -0.98 0.05; O -0.38 1.63 0.04; Ge -0.79 1.53 1.78; O 1.81 0.64 -1.80; O -2.21 0.48 1.51; In 1.66 -1.66 -1.48; In -1.89 -1.70 1.14; In 1.28 -1.84 1.78; In -0.18 0.68 -2.89; In 1.26 2.68 -0.79; O 0.00 -1.34 -2.78; In -2.98 1.05 -0.43; O -0.55 -1.60 2.70; O 2.96 -0.84 0.97; O -2.06 1.47 -2.36; O 1.37 -3.18 0.12", "formation_energy_eV": {"r²SCAN": 0.61, "HSE06": 0.5, "DD-PBE0": 0.15, "HISS": 0.22, "HSE06, relaxed": 0.46}}], "that_level_with_the_lower_of_H⁻_and_a_hydroxyl_beside_two_trapped_electrons_eV": {"r²SCAN": 0.86, "HSE06": 0.71, "DD-PBE0": 0.37, "HISS": 0.41, "HSE06, relaxed": 0.66}, "methods_agree_on_that_one's_sign": true, "notes": ["The defect was undone at 49 minima of charge +1, and the film gained under 0.05 eV at each."], "run_times": ["rough r²SCAN relaxations of a search, in our DFT code, 162 runs (155 to 156 atoms): 136 to 2,275 s each on 4 vCPUs (AMD EPYC, Intel Xeon).", "r²SCAN single points at the search's sites, with the search for lower states, in our DFT code, 4 runs (156 atoms): 67 to 97 s each on one H100.", "r²SCAN relaxation and single point, in our DFT code, 12 runs (155 to 156 atoms): 156 to 453 s each on 8 vCPUs (AMD EPYC, Intel Xeon).", "single points in HSE06, DD-PBE0, HISS, with the search for lower states, in our DFT code, 24 runs (155 to 156 atoms): 36 to 55 s each on one H100.", "HSE06 relaxation and single point, in our DFT code, 12 runs (155 to 156 atoms): 21 to 31 s each on one H100.", "single points in r²SCAN, HSE06, DD-PBE0, HISS, with the search for lower states, in our DFT code (155 atoms): 109 s on one H100.", "single points in HSE06, with the search for lower states, in our DFT code (155 atoms): 38 s on one H100.", "the whole cell's rough r²SCAN force constants, by finite differences, in our DFT code, 18 runs (156 atoms): 118 to 195 s each on one H100.", "r²SCAN saddle search and single point, in our DFT code, 12 runs (156 atoms): 191 to 691 s each on 8 vCPUs (AMD EPYC, Intel Xeon).", "HSE06 saddle search and single point, in our DFT code, 12 runs (156 atoms): 29 to 47 s each on one H100.", "the molecule H₂ in each method, in our DFT code (2 atoms): 46 s on one H200.", "r²SCAN force constants by finite differences, in our DFT code, 11 runs (156 atoms): 307 to 1,213 s each on 8 vCPUs (AMD EPYC, Intel Xeon)."]}